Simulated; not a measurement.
{"formula": "NaPbMoF6", "space_group": "P-31c", "property": "relaxed structure and formation energy", "method": {"name": "r²SCAN+U (U = 2.7 eV on Mo)", "program": "dft", "known_error": "On oxides and halides with a U in our tests, it missed measured formation enthalpies by 0.03 eV per atom and volumes by 1% on average. Its competing phases and elements may have used any of our builds. Put on one zero, their energies agreed within 0.13 meV per atom in nine of ten, but about one magnetic run in fifty ended in another state."}, "notes": ["A learned potential took the relaxation's first steps, and DFT finished it. No distortion of lower symmetry was looked for, except any that an order of spins or orbitals brings, so the crystal may be unstable against one.", "The values with spin–orbit coupling rest on a further run, with no atom moved and the spins started along c. All the others leave it out. In our tests on four compounds of Pb, formation energies lay 0.12 eV per atom below measured enthalpies on average without the coupling, and 0.03 below with it.", "The hull is built from a list of measured and predicted phases of these elements, in the same method. Most of those were relaxed by a learned potential and then loosely by DFT, which in a few left the potential's cell as it was.", "The energies of the metals with a U, and of O₂, F₂ and Cl₂, each have a shift that is fitted to measured formation enthalpies.", "In our tests on fluorides of Cr and Co, the method favoured the metal's higher valence by about 0.2 eV per metal atom, which bears on the energy above the hull.", "The formation energy is relative to bcc Na, fcc Pb, Mo's fitted energy and F₂'s fitted energy.", "Our list of phases has no other structure of this formula, so none was compared.", "The gap in r²SCAN+U may be too narrow, but a U on Mo or W can also open a gap in a crystal that is really a metal.", "r²SCAN+U can choose the wrong magnetic order, or give one to a crystal that really has none."], "caution": "Some of these results are doubtful; see the notes after them.", "structure": {"cell": {"a": 5.721, "c": 10.18}, "sites": [["Na", "2c", "1/3", "2/3", 0.25], ["Pb", "2b", 0, 0, 0], ["Mo", "2d", "2/3", "1/3", 0.25], ["F", "12i", 0.027, 0.367, 0.639]], "relaxed_in": "r²SCAN+U (U = 2.7 eV on Mo)", "before_relaxation": {"source": "a calculated one from the Alexandria database", "space_group": "P-31c", "cell": {"a": 5.829, "c": 10.29}, "sites": [["Na", "2c", "1/3", "2/3", 0.25], ["Pb", "2b", 0, 0, 0], ["Mo", "2d", "2/3", "1/3", 0.25], ["F", "12i", 0.028, 0.3657, 0.6382]]}}, "values": {"formation_energy_eV_per_atom": -2.777, "energy_above_hull_meV_per_atom": 7, "band_gap_eV": 3.83, "gap_is_direct": false, "least_direct_gap_eV": 3.93, "density_g_per_cm3": 5.07, "volume_Å3_per_atom": 16.03, "magnetic_order": "ferromagnetic", "kind_of_order_is_decided_in_this_method": false, "net_moment_μB_per_formula_unit": 3.0, "formation_energy_with_spin_orbit_eV_per_atom": -2.733, "band_gap_with_spin_orbit_eV": 3.33, "dimensions_of_bonding": 3, "is_polar": false, "nearest_neighbours_Å": {"Mo–F": 2.07, "Na–F": 2.27, "Pb–F": 2.47}, "neighbours": {"Na": "6 F at 2.27 Å [NaF₆ octahedron, angles 76 to 97°]", "Pb": "6 F at 2.47 Å [PbF₆ octahedron]", "Mo": "6 F at 2.07 Å [MoF₆ octahedron, angles 86 to 93°]", "F": "1 Mo at 2.07 Å, 1 Na at 2.27 Å and 1 Pb at 2.47 Å"}, "shortest_distances_of_other_pairs_Å": {"Na–Mo": 3.3}, "lowest_mixture_of_other_formulas": [{"formula": "NaMoF4", "space_group": "P2_1/c", "share_of_atoms": 0.667, "formation_energy_eV_per_atom": -2.89, "structure_is_by_analogy": true}, {"formula": "PbF2", "space_group": "Fm-3m", "share_of_atoms": 0.333, "formation_energy_eV_per_atom": -2.571, "structure_is_from": "the Materials Project"}], "energy_above_that_mixture_meV_per_atom": 7}, "notes_on_the_results": {"notes": ["The lowest orders that were compared lie within 1 meV per magnetic atom of each other, so in this method the crystal would order only below about 10 K, if at all, unless other pairs of spins couple more strongly.", "Through its 6 F, Na shares edges with 3 Mo, and corners with 6 Pb. Through its 6 F, Pb shares corners with 6 Na and 6 Mo. Through its 6 F, Mo shares edges with 3 Na, and corners with 6 Pb.", "The magnetic order is undecided, since the lowest states are too close to rank with confidence.", "The gap depends on the order: in r²SCAN+U and on the same k-points, another state, with opposed spins and no net moment, has a gap that is 0.22 eV wider.", "Occupations of the d shells' natural orbitals, out of 1 for each spin, with U = 2.7 eV on Mo: Mo, majority 0.99 × 2, 0.98, 0.23 × 2 and minority 0.20 × 2, 0.09 × 3.", "The band gap is indirect, from a point near k = (0.66, −0.33, 0.32) to M. Both edges of the gap belong to the majority spin. The least direct gap within one spin lies at M. Here k is in the reciprocal axes of the conventional cell."]}, "run_times": {"relaxation_and_ground_state": ["The learned potential PET-MAD, first guess at the structure, which DFT may not use (18 atoms): 12 s on 4 vCPUs (Intel Xeon).", "r²SCAN+U single point, 4 runs (18 atoms, spin-polarised): from 17 s to 30 s (both of those: 48 k-points, light settings) on 4 vCPUs (Intel Xeon), summing to 1.7 min.", "r²SCAN+U single point, 6 runs (spin-polarised): from 8 s to 22 s (both of those: 36 atoms, 24 k-points, light settings) on 16 vCPUs, summing to 92 s.", "r²SCAN+U relaxation (18 atoms, 48 k-points, spin-polarised, 8 steps): 16 s on 16 vCPUs (Intel Xeon).", "r²SCAN+U single point (18 atoms, 48 k-points, light settings): 21 s on 4 vCPUs (Intel Xeon).", "r²SCAN+U single point with band energies, 3 runs (18 atoms, 196 k-points, spin-polarised): from 9 s (bands at 12 k-points) to 15 s (bands at 40 k-points) on 16 vCPUs (AMD EPYC), summing to 35 s.", "r²SCAN+U single point with band energies (18 atoms, 32 k-points, bands at 13 k-points, spin-polarised): 35 s on 4 vCPUs (Intel Xeon).", "r²SCAN+U+SOC single point with band energies, 2 runs (18 atoms, 32 k-points): 19 s (with a search for the band edges over many further k-points) and 22 s (bands at 13 k-points) on 16 vCPUs (Intel Xeon).", "Together these used 60 vCPU-minutes."]}}